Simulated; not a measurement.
{"formula": "Mg4VRh5", "space_group": "P4/mmm", "property": "optical response and colour of a metal", "method": {"name": "r²SCAN", "program": "dft", "known_error": "In our tests on 21 metals, its reflectance near 633 nm missed the measured one by 4 percentage points in the median, but by 19 to 28 in copper, TiN and AuAl₂, and in an earlier test by 38 in VN."}, "notes": ["The spectrum is that of independent particles, without local fields or spin–orbit coupling. The free electrons' damping isn't calculated, but taken as 0.1 eV. The transitions between bands are smeared by 0.1 eV, and their lifetimes, which would smooth peaks and dips, are left out.", "A reflectance is a flat surface's at normal incidence, and the colour is that of its mirror reflection in daylight. They and ε are means over polarisations. The film is free-standing and has that mean ε, and the sunlight is AM1.5G. The sphere is far smaller than the wavelength, and a value for a range is a mean over photon energy.", "These are the figures of the magnetic order that is given, and can change much with that order. The plasma energy and colour can be far off if the moments are false.", "The lowest plasmon is taken as the first energy at which ε₁ rises through zero with an ε₂ under 2, or under 5 if that zero is sharp. The strongest peak of energy loss can lie far higher.", "The remaining notes are on the crystal's structure and ground state.", "r²SCAN can give a metal moments that are too large, or that the real one lacks, and can choose the wrong order."], "caution": "The crystal's structure or ground state is in some doubt; see the notes after the results.", "values": {"unscreened_plasma_energy_of_free_electrons_eV": 4.25, "least_unscreened_plasma_energy_over_polarisations_eV": 3.02, "polarisation_of_plasmon_and_onset": "across c", "lowest_plasmon_eV": 7.85, "interband_onset_eV": null, "reflectance_percent": {"450 nm": 53, "550 nm": 56, "633 nm": 57, "650 nm": 58}, "permittivity_at_633_nm": {"ε1": -3.8, "ε2": 19}, "interband_ε2": {"0.5 eV": 90, "0.75 eV": 55, "1 eV": 35, "1.25 eV": 33, "1.5 eV": 21, "2 eV": 18, "3 eV": 14, "5 eV": 6.2}, "plasmonic_quality_−ε1/ε2_at_633_nm": 0.2, "colour_CIELAB": {"L*": 79, "a*": -1, "b*": 2, "C*": 2}, "sunlight_absorbed_by_an_opaque_piece_percent": 37, "daylight_through_a_10_nm_film_percent": 24, "width_of_hyperbolic_range_eV": 0.0, "absorption_of_a_small_sphere_in_water_um2_per_um3": {"400 to 700 nm": 17, "700 to 1350 nm": 5.1}, "mean_interband_ε2_from_800_to_2500_nm": 42}, "structure": {"cell": {"a": 3.06, "c": 15.469}, "sites": [["Mg", "2g", 0, 0, 0.2016], ["Mg", "2g", 0, 0, 0.3999], ["V", "1a", 0, 0, 0], ["Rh", "1d", 0.5, 0.5, 0.5], ["Rh", "2h", 0.5, 0.5, 0.0911], ["Rh", "2h", 0.5, 0.5, 0.2987]], "relaxed_in": "r²SCAN", "starting_structure": "a calculated one from the Alexandria database"}, "ground_state": {"method": "r²SCAN", "program": "dft", "energy_above_hull_meV_per_atom": 43, "magnetic_order": "ferromagnetic", "kind_of_order_is_decided_in_this_method": false}, "notes_on_the_results": {"notes": ["The free electrons' plasma energy is 4.25 eV (4.7 across c and 3.0 along c). The plasmon is given for light polarised across c, where the crystal conducts best. With the transitions between bands, the lowest plasmon lies at 7.85 eV, where that polarisation's ε₁ rises through zero and ε₂, with the free electrons' part, is 2.0. By axis, the lowest plasmons are: 7.85 eV across c and 7.75 eV along c.", "For light polarised across c, the ε₂ of the transitions between bands is already over 1 at 0.3 eV, the lowest energy that is looked at, so no onset is given. A clear window, in which it stays under 1 just above the plasmon, is looked for only where the plasmon lies under 5 eV.", "The absorption of a small sphere of it in water has no strong, clear peak between 0.5 and 5 eV, but rises to 83 μm² per μm³ by 5 eV. The sphere's plasmon needs ε₁ near −3.5 and a small ε₂.", "From 7.75 eV to 7.84 eV, ε₁ is negative for one polarisation and positive for another. But to count as hyperbolic it has to be larger in size than ε₂ in both, and no such range is 0.05 eV wide. Within that stretch it comes nearest at 7.79 eV, where ε is −0.09 + 2.0i across c and 0.08 + 1.8i along c.", "The remaining notes are on the crystal's structure and ground state.", "The magnetic order is undecided, since the lowest states are too close to rank with confidence."]}, "run_times": {"this_property": ["r²SCAN single point with independent-particle optics (10 atoms, 576 k-points, 288-point k-mesh for the optics, 146 bands, k·p interpolation between the k-points, spin-polarised): 3.2 min on 4 vCPUs (AMD EPYC)."]}}